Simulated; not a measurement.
{"material": "amorphous Si₈₄B₁₆ oxide", "nominal_atomic_percent": {"B": 5.48, "O": 65.75, "Si": 28.77}, "how_its_cells_were_made": "The learned potential PET-MAD-S 1.6 cooled 6 melts of about 101 atoms (starting temperature 4500 K) at 120 K/ps, with its pressure corrected to DFT's, to 45% of their starting temperature, and then to 300 K in a few ps. VASP, in r²SCAN+rVV10 without spin, then relaxed each glass's atoms and volume at 0 K. Springs kept the hot anions from pairing. So fast a quench leaves more disorder than a real glass has, and the composition may really crystallise or unmix.", "caution": "Some of these results are doubtful; see the notes after them.", "cell": "Number 3 of 6. One cell's values scatter about the glass's.", "atoms_in_the_cell": {"B": 4, "O": 64, "Si": 29}, "structure": {"method": "A learned potential's quench, last relaxed in r²SCAN+rVV10 by our DFT code.", "cubic_cell_side_angstrom": 11.283, "positions_angstrom": {"B": [[3.0, 2.8, 7.25], [9.25, 2.79, 11.19], [2.79, 7.16, 9.46], [6.31, 0.82, 7.58]], "O": [[2.51, 0.16, 8.5], [7.8, 4.97, 5.22], [5.67, 7.64, 7.7], [7.68, 5.59, 2.69], [4.29, 9.6, 8.73], [6.16, 7.2, 5.16], [3.69, 6.34, 9.33], [9.14, 0.12, 9.93], [2.12, 9.4, 4.5], [4.76, 1.1, 1.4], [8.97, 5.36, 7.61], [1.45, 6.86, 4.89], [10.57, 2.92, 10.89], [2.78, 2.46, 5.93], [7.24, 0.73, 1.98], [10.75, 5.56, 0.96], [3.35, 7.49, 3.19], [0.39, 4.53, 5.49], [1.48, 3.91, 0.66], [4.92, 0.64, 4.05], [2.81, 11.24, 2.67], [4.92, 5.47, 6.64], [7.43, 1.2, 8.24], [3.38, 2.5, 3.27], [1.86, 8.07, 9.57], [8.82, 7.37, 1.17], [5.82, 9.99, 1.07], [5.95, 8.34, 10.3], [5.96, 9.72, 4.7], [5.11, 3.35, 5.19], [7.78, 8.19, 3.41], [6.4, 0.57, 6.24], [6.21, 7.4, 1.45], [9.19, 6.07, 10.16], [2.93, 4.71, 4.64], [0.4, 1.76, 1.74], [0.98, 5.05, 3.0], [1.98, 2.65, 8.16], [4.22, 3.26, 7.66], [0.07, 2.17, 4.42], [0.33, 10.98, 3.36], [6.88, 3.71, 7.21], [6.9, 9.78, 8.23], [11.26, 0.88, 8.48], [1.48, 1.61, 10.55], [9.43, 10.34, 7.57], [9.74, 4.15, 3.74], [8.09, 8.88, 5.93], [1.63, 9.02, 1.96], [6.62, 0.62, 10.73], [11.2, 9.73, 9.33], [8.81, 2.79, 1.19], [10.95, 7.09, 8.51], [1.98, 6.51, 1.08], [4.04, 10.73, 6.31], [10.93, 7.85, 11.02], [8.35, 2.6, 10.18], [3.71, 7.73, 5.87], [9.44, 1.12, 3.09], [7.48, 3.01, 3.36], [9.46, 3.22, 6.19], [3.87, 8.26, 0.69], [5.12, 0.74, 8.26], [8.54, 7.88, 8.33]], "Si": [[1.43, 5.29, 4.52], [7.85, 1.12, 9.78], [5.46, 8.5, 0.55], [8.26, 9.23, 7.49], [11.05, 1.2, 3.13], [1.0, 5.26, 1.42], [8.14, 4.45, 3.73], [3.97, 1.05, 2.82], [5.7, 8.81, 8.78], [5.08, 7.01, 6.35], [1.48, 1.33, 8.94], [0.24, 8.19, 9.57], [8.22, 1.91, 2.41], [7.61, 7.13, 2.2], [8.29, 4.29, 6.62], [0.68, 2.53, 0.34], [3.94, 10.96, 7.93], [2.71, 7.81, 1.72], [9.4, 6.54, 8.61], [5.31, 11.05, 5.33], [3.56, 3.22, 4.71], [6.1, 0.29, 0.94], [10.56, 3.47, 4.98], [9.9, 6.69, 0.2], [10.26, 10.94, 8.82], [7.01, 8.51, 4.79], [5.35, 3.94, 6.7], [1.7, 10.17, 3.12], [2.69, 7.88, 4.64]]}}, "density": {"method": "The volume that VASP's r²SCAN+rVV10 gave after the learned potential's quench.", "known_error": "It was 4% from the measured density (root mean square) in 45 oxide glasses and dense films.", "g_per_cm3": 2.18}, "thermal_conductivity": {"method": "Calculated by the harmonic theory of Allen and Feldman, in r²SCAN+rVV10 without spin, by our plane-wave PAW DFT code. That relaxed the cell's atoms again at its volume, to 0.003 eV/Å, and found its force constants by perturbation theory, at 500 eV and Γ. They were interpolated to 4×4×4 wavevectors, with the long-ranged forces of the Born charges. A mode's diffusivity sums its couplings to the others by the heat flux, and we gave that sum's delta function a Gaussian's standard deviation of 1.6 meV, which is four spacings of the lower half of the modes. The modes have Bose–Einstein statistics, and the structure is frozen at every temperature. Anharmonicity, the long free paths of sound waves, any electrons' heat and a film's interfaces are left out.", "known_error": "It usually reads low, and it failed its check on films. For about 55 bulk oxide glasses at room temperature, it gave a median 0.8 of the measured value, and 0.65 to 1.1 for eight in ten. About a quarter of those were measured as diffusivities, which we multiplied by our own heat capacities. For 19 oxide and nitride films the median was 0.8 too, but that range was 0.5 to 1.6, and it predicted the changes between one laboratory's films no better than assuming none. In–Zn and In–Ga–Zn oxides read 0.45 to 0.75, and no oxide of Hf or Zr could be checked. Other temperatures are nearly unchecked, and the cold values can be much lower still, as Si₃N₄'s was at 100 K.", "at_300_k_w_per_m_k": 0.847, "along_x_y_and_z_at_300_k_w_per_m_k": [0.826, 0.886, 0.829], "by_temperature_w_per_m_k": {"100 K": 0.431, "150 K": 0.589, "200 K": 0.701, "250 K": 0.784, "300 K": 0.847, "400 K": 0.936, "500 K": 0.994, "600 K": 1.03}}, "dielectric_response": {"method": "Perturbation theory in r²SCAN+rVV10 by our DFT code, on a shifted 2×2×2 mesh, with the ions' part from the harmonic modes at Γ. One soft mode can dominate that part in a cell.", "known_error": "These weren't themselves checked against measurements. In 356 oxide cells both constants were a median 2% above those of a method in VASP, whose static constant erred by about 25% against measured oxides. That one was 1.6 to 1.8 times too high for five of nine films with much La or Zr, and only 0.4 to 0.6 of the four highest measured constants, those of Nb₂O₅, SrTa₂O₆, LaLuO₃ and a bismuth borate.", "electronic_dielectric_constant": 2.13, "static_dielectric_constant": 3.72, "mean_born_charges_e": {"B": 1.99, "O": -1.57, "Si": 3.2}}, "notes_on_the_results": {"caution": ["In this cell, as last relaxed in r²SCAN+rVV10 by our DFT code, boron has only two neighbours within 2 Å at 1 of 4 sites. The learned potential's fast quench often leaves such atoms, which a real glass needn't have. In r²SCAN+rVV10, cells with them typically have a harmonic mode at 1,800 to 2,100 cm⁻¹, which cells without them lack."]}, "run_times": ["r²SCAN+rVV10 relaxation, perturbation theory with a field and Allen–Feldman sums in our DFT code (97 atoms): 381 s on 16 vCPUs (AMD EPYC)."]}